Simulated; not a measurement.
{"formula": "Ca4GdO(BO3)3", "space_group": "Cm", "property": "the elastic constants, and the bulk, shear and Young's moduli", "method": {"name": "small strains, starting from the crystal as relaxed in LAK", "program": "VASP 6.6.1", "run_in": "LAK", "as_run": ["VASP strained the relaxed crystal, in LAK."], "in_general": "The cell is strained slightly along each independent direction, its atoms are relaxed, and the elastic constants are read from the stresses, in the ground state's own method and magnetic order. The moduli are Hill's means for a dense polycrystal at 0 K. They say how a perfect crystal gives at first, and nothing of when it yields or breaks. Our DFT code, VASP or ABINIT gives the forces and stresses, and our own scripts fit the constants to them. Outside our DFT code they also relax the atoms, and they correct VASP's stress for its cutoff."}, "notes": ["VASP strained the relaxed crystal, in LAK."], "values": {"bulk_modulus_in_GPa": 108, "shear_modulus_in_GPa": 45, "Young's_modulus_in_GPa": 119}, "structure": {"cell": {"a": 8.112, "b": 16.081, "c": 3.571, "beta": 101.32}, "sites": [["Ca", "4b", 0, 0.1129, 0], ["Ca", "4b", 0.1229, 0.3176, 0.3286], ["Gd", "2a", 0.3597, 0, 0.6733], ["B", "2a", 0.7352, 0, 0.3731], ["B", "4b", 0.3089, 0.1949, 0.754], ["O", "2a", 0.1847, 0, 0.0923], ["O", "2a", 0.5614, 0, 0.2769], ["O", "4b", 0.1521, 0.1724, 0.5574], ["O", "4b", 0.3207, 0.4255, 0.4209], ["O", "4b", 0.3275, 0.2691, 0.9489], ["O", "4b", 0.4466, 0.1435, 0.7512]], "relaxed_in": "LAK", "starting_structure": "a measured one from the Crystallography Open Database"}, "notes_on_the_results": {"notes": ["Elastic constants in GPa (atoms relaxed under strains of about 1%, x along a and y in the plane of a and b): C₁₁ = 175, C₁₂ = 69.4, C₁₃ = 85.5, C₂₂ = 181, C₂₃ = 70.4, C₃₃ = 170, C₄₄ = 31.4, C₅₅ = 44.9, C₆₆ = 54.8, C₁₅ = 1.4, C₂₅ = −0.5, C₃₅ = 4.5, C₄₆ = 5.9.", "A polycrystal, by Hill's mean: bulk modulus 108 GPa, shear modulus 45.1 GPa, Young's modulus 119 GPa, Poisson's ratio 0.32."]}, "run_times": {"this_calculation": ["The learned potential PET-OMat, finite-difference Hessian to precondition DFT's relaxation, 9 runs (18 atoms): 10 to 14 s each on 4 vCPUs (Intel Xeon), summing to 1.8 min.", "VASP, LAK relaxation in a fixed cell for the elastic constants, 5 runs (18 atoms, 81 k-points, spin-polarised): from 15 min (4 steps) to 58 min (13 steps) on 16 vCPUs, summing to 2.4 h.", "VASP, LAK relaxation in a fixed cell for the elastic constants, 4 runs (18 atoms, 81 k-points, spin-polarised): from 14 min (4 steps) to 40 min (9 steps) on 32 vCPUs, summing to 90 min.", "Together these used 87 vCPU-hours."]}}